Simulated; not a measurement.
{"formula": "AcCoN3", "space_group": "C2/m", "property": "Bader charges", "method": {"name": "r²SCAN, with Bader's analysis of the density", "program": "our DFT code", "known_error": "In our tests on over 100 crystals, our DFT code's and VASP's mean charges of an element differed by 0.01 e in the median, and by about 0.3 e at most, in perchlorates, where our DFT code's match a calculation with all the electrons."}, "notes": ["Sites are numbered by element in the order of the structure's list, and are given only where an element's atoms differ by 0.05 e or more.", "A Bader charge is not an oxidation state: in a salt it's usually smaller, and in an alloy it also counts how the atoms share the space.", "Our own script averages the atoms' charges, and gives any maximum of the density on a bond between two like atoms of a non-metal or metalloid to those atoms.", "The values leave out spin–orbit coupling."], "structure": {"cell": {"a": 10.821, "b": 4.227, "c": 7.481, "beta": 101.05}, "sites": [["Co", "4i", 0.0384, 0, 0.1518], ["Ac", "4i", 0.3338, 0, 0.2091], ["N", "4i", 0.1016, 0, 0.3716], ["N", "4i", 0.1323, 0, 0.9711], ["N", "4i", 0.1505, 0, 0.5265]], "relaxed_in": "r²SCAN", "starting_structure": "a calculated one, made by putting other elements into a structure from the Materials Project or the Crystallography Open Database and relaxing it with the learned potential PET-OMat"}, "values": {"mean_charges_e": {"Co": 0.5, "Ac": 2.06, "N": -0.85}, "charges_of_unlike_sites_e": {"N1": -0.53, "N2": -1.56, "N3": -0.47}, "mean_basin_volumes_Å3": {"Co": 15.3, "Ac": 25.1, "N": 14.5}}, "ground_state": {"method": "r²SCAN", "program": "our DFT code", "energy_above_hull_meV_per_atom": 0, "magnetic_order": "none"}, "notes_on_the_results": {"notes": ["The remaining notes are on the crystal's structure and ground state.", "At its size, the gap in r²SCAN is typically 20 to 40% too narrow, by our tests, and can be under half the real one."]}, "run_times": {"this_property": ["Our DFT code, r²SCAN single point with Bader charges (10 atoms, 240 k-points): 34 s on 4 vCPUs (Intel Xeon)."]}}